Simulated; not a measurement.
{"formula": "AgMn2InS4", "space_group": "I-42m", "property": "effective masses", "method": {"name": "r²SCAN without spin–orbit coupling or phonons, as the bare bands' conductivity masses, averaged over each edge's carriers at 300 K", "program": "The DFT code and BoltzTraP2 26.3.1", "known_error": "We have no test on magnets or on bands as narrow as its holes', whose masses depend strongly on the functional, and whose real carriers often hop as small polarons."}, "notes": ["A carrier's mass is the harmonic mean over directions.", "The distance to the next band is the least at one k-point, among the states within 0.1 eV of the edge.", "Spin–orbit coupling on its heavy atoms can change the masses markedly.", "The moments are held in their order, which a real crystal may have lost at 300 K. Another order, even of nearly the same energy, can halve or double a heavy mass.", "The remaining notes are on the crystal's structure and ground state.", "r²SCAN can choose the wrong magnetic order, or give one to a crystal that really has none."], "caution": "The crystal's structure or ground state is in some doubt; see the notes after the results.", "structure": {"cell": {"a": 5.713, "c": 11.222}, "sites": [["Ag", "2a", 0, 0, 0], ["Mn", "4d", 0, 0.5, 0.25], ["In", "2b", 0, 0, 0.5], ["S", "8i", 0.2442, 0.2442, 0.367]], "relaxed_in": "r²SCAN", "starting_structure": "a calculated one from the Alexandria database"}, "values": {"electron_mass_mₑ": 0.35, "electron_masses_by_direction_mₑ": {"in the ab plane": 0.34, "along c": 0.39}, "electron_density_of_states_mass_mₑ": 0.34, "effective_density_of_conduction_states_at_300_K_per_cm3": 5e+18, "conduction_bottom_at": "Γ", "distance_to_the_next_conduction_band_of_its_spin_eV": 0.86, "hole_mass_mₑ": 3.6, "hole_masses_by_direction_mₑ": {"in the ab plane": 5.3, "along c": 2.2}, "hole_density_of_states_mass_mₑ": 6.8, "effective_density_of_valence_states_at_300_K_per_cm3": 4.5e+20, "valence_top_at": "Γ", "distance_to_the_next_valence_band_of_its_spin_eV": 0.1}, "ground_state": {"method": "r²SCAN", "program": "dft", "energy_above_hull_meV_per_atom": 3, "magnetic_order": "antiferromagnetic"}, "notes_on_the_results": {"notes": ["The remaining notes are on the crystal's structure and ground state.", "Without a U, the gap in r²SCAN of a compound with moments on an open d shell can be several times too narrow."]}, "run_times": {"this_property": ["r²SCAN single point with band energies, 6 runs (8 atoms, 200 k-points, spin-polarised): from 11 s (bands at 43 k-points) to 35 s (bands at 320 k-points) on 16 vCPUs (AMD EPYC), summing to 2.4 min.", "r²SCAN single point with band energies (8 atoms, 200 k-points, bands at 1 k-point, spin-polarised): 30 s on 4 vCPUs (AMD EPYC).", "BoltzTraP2, band interpolation and Boltzmann transport (8 atoms, 8 bands, 607 irreducible k-points): 27 s on 4 vCPUs (AMD EPYC).", "Together these used 42 vCPU-minutes."]}}